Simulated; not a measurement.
{"formula": "BaPt2ZnIn", "space_group": "I-4m2", "property": "relaxed structure and formation energy", "method": {"name": "r²SCAN", "program": "our DFT code", "known_error": "On alloys and other crystals with few anions or none in our tests, it missed measured formation enthalpies by 0.05 eV per atom and volumes by 1.5% on average. Its competing phases and elements may have used any of our builds. Put on one zero, their energies agreed within 0.13 meV per atom in nine of ten, but about one magnetic run in fifty ended in another state."}, "notes": ["A learned potential took the relaxation's first steps, and DFT finished it. No distortion of lower symmetry was looked for, except any that an order of spins or orbitals brings, so the crystal may be unstable against one.", "The values with spin–orbit coupling rest on a further run, with no atom moved. All the others leave it out. In our tests on six compounds, our DFT code and VASP differed by 0.01 eV per atom on average in the coupling's effect on the formation energy.", "The hull is built from a list of measured and predicted phases of these elements, in the same method. Most of those were relaxed by a learned potential and then loosely by DFT, which in a few left the potential's cell as it was.", "In our tests the cohesive energies of 22 transition metals missed by 0.4 eV per atom on average, and a compound carries its elements' errors in proportion.", "The states at the Fermi level are averaged over about 0.1 eV.", "The formation energy is relative to bcc Ba, fcc Pt, hcp Zn and tetragonal In.", "Our list of phases has no other structure of this formula, so none was compared."], "values": {"formation_energy_eV_per_atom": -0.733, "energy_above_hull_meV_per_atom": 58, "cohesive_energy_eV_per_atom": 4.19, "band_gap_eV": 0.0, "states_at_fermi_level_per_eV_per_atom": 0.46, "unenhanced_sommerfeld_coefficient_mJ_per_K2_per_mol_of_atoms": 1.08, "density_g_per_cm3": 10.38, "volume_Å3_per_atom": 22.64, "magnetic_order": "none", "formation_energy_with_spin_orbit_eV_per_atom": -0.699, "band_gap_with_spin_orbit_eV": 0.0, "states_at_fermi_level_with_spin_orbit_per_eV_per_atom": 0.46, "dimensions_of_bonding": 3, "is_polar": false, "nearest_neighbours_Å": {"Pt–In": 2.69, "Pt–Zn": 2.69, "Ba–Pt": 3.41}, "neighbours": {"Ba": "8 Pt at 3.41 Å, 4 Zn at 3.65 Å and 4 In at 3.65 Å", "Pt": "2 Zn at 2.69 Å, 2 In at 2.69 Å, 1 Pt at 2.73 Å and 4 Ba at 3.41 Å", "Zn": "4 Pt at 2.69 Å, 4 In at 3.12 Å and 4 Ba at 3.65 Å [distorted cuboctahedron]", "In": "4 Pt at 2.69 Å, 4 Zn at 3.12 Å and 4 Ba at 3.65 Å [distorted cuboctahedron]"}, "lowest_mixture_of_other_formulas": [{"formula": "BaPt3Zn2", "space_group": "P6/mmm", "share_of_atoms": 0.6, "formation_energy_eV_per_atom": -0.799, "structure_is_from": "Alexandria"}, {"formula": "BaPtIn2", "space_group": "Cmcm", "share_of_atoms": 0.4, "formation_energy_eV_per_atom": -0.779, "structure_is_from": "the Materials Project"}], "energy_above_that_mixture_meV_per_atom": 58}, "structure": {"cell": {"a": 4.414, "c": 11.621}, "sites": [["Ba", "2a", 0, 0, 0], ["Pt", "4e", 0, 0, 0.3827], ["Zn", "2c", 0, 0.5, 0.25], ["In", "2d", 0, 0.5, 0.75]], "relaxed_in": "r²SCAN", "before_relaxation": {"source": "a calculated one from the Open Quantum Materials Database", "space_group": "I-4m2", "cell": {"a": 4.485, "c": 11.611}, "sites": [["Ba", "2a", 0, 0, 0], ["Pt", "4e", 0, 0, 0.3824], ["Zn", "2c", 0, 0.5, 0.25], ["In", "2d", 0, 0.5, 0.75]]}}, "notes_on_the_results": {"notes": ["No lower state came from starting with parallel or opposed spins."]}, "run_times": {"relaxation_and_ground_state": ["The learned potential PET-MAD, first guess at the structure, which DFT may not use (5 atoms): 15 s on 4 vCPUs (AMD EPYC).", "Our DFT code, r²SCAN single point, 11 runs: from 8 s (5 atoms, 75 k-points, spin-polarised) to 21 s (10 atoms, 128 k-points, spin-polarised, light settings) on 4 vCPUs (AMD EPYC), summing to 2.7 min.", "Our DFT code, r²SCAN relaxation (5 atoms, 400 k-points, 4 steps): 16 s on 4 vCPUs (AMD EPYC).", "Our DFT code, r²SCAN single point with band energies (5 atoms, 400 k-points, bands at 184 k-points): 28 s on 4 vCPUs (AMD EPYC).", "Our DFT code, r²SCAN single point with density of states (5 atoms, 243 k-points, 1,944-point k-mesh for the density of states): 26 s on 4 vCPUs (AMD EPYC).", "Our DFT code, r²SCAN+SOC single point with density of states (5 atoms, 243 k-points, 1,944-point k-mesh for the density of states): 24 s on 16 vCPUs (AMD EPYC).", "Together these used 23 vCPU-minutes."]}}